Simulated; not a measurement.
{"formula": "BaTi(BO3)2", "space_group": "R-3", "property": "point defect", "of": {"defect": "Nb on Ti's site"}, "method": {"name": "HSE06 supercell at one k-point, with the atoms held where r²SCAN left them after a search in PBEsol, and corrected for its size", "program": "VASP 6.6.1, with our DFT code for the band gap and the permittivities, and pydefect 0.10.1 for the correction"}, "notes": ["Charges from +1 to −1 were calculated, in a supercell of 80 atoms whose images lie 10.1 Å apart. There, at one mean-value k-point, away from Γ, VASP relaxed nine defect structures with PBEsol, and then, with r²SCAN, the best at each charge that the defect held. A relaxation stops, often at its first step in the second functional, once it is predicted to gain under 4 meV more in the first or 8 meV in the second, and that gain is counted. One that runs out of steps may have up to 50 meV left. The size correction (after Kumagai and Oba) uses a static permittivity of 15.0 to 17.6 by axis.", "Only the nearest neighbours are listed, so longer bonds may be left out.", "In such a compound of Ti, HSE06's gap may be too wide as well as too narrow, and the levels' depths err with it.", "The remaining notes are on the crystal's structure and ground state.", "The gap in r²SCAN is typically 20 to 30% too narrow, by our tests."], "caution": "Some of these results are doubtful; see the notes after them.", "structure": {"cell": {"a": 5.039, "c": 16.418}, "sites": [["Ba", "3a", 0, 0, 0], ["Ti", "3b", 0, 0, 0.5], ["B", "6c", 0, 0, 0.2339], ["O", "18f", 0.0239, 0.4671, 0.9035]], "relaxed_in": "r²SCAN", "starting_structure": "a measured one from the Crystallography Open Database"}, "values": {"host_band_gap_eV": 4.24, "stable_charges": [1, 0], "further_charges_may_be_stable": true, "transition_levels": [{"charges": "+1/0", "above_valence_band_eV": 3.47, "below_conduction_band_eV": 0.77}]}, "ground_state": {"method": "r²SCAN", "program": "our DFT code", "energy_above_hull_meV_per_atom": 0, "magnetic_order": "none"}, "notes_on_the_results": {"notes": ["The perfect crystal gains by a distortion that a defect or a carrier set off in another calculation, so it is probably unstable at 0 K, and these numbers are for the undistorted form.", "VASP then ran HSE06 on three of the defect's structures and on the perfect cell, with the atoms held. Those are the states that were stable in r²SCAN or might become so, with any other spin that lay lowest in PBEsol but that neither of the two could hold, and the hybrid hasn't tested any other charge. The valence-band top is the perfect cell's highest level, moved by r²SCAN's step from its k-point to the true top, and the gap of 4.2 eV is HSE06's by our DFT code.", "As the Fermi level rises through the gap, the defect's charge goes from +1 to 0. (+1/0) lies 3.47 eV above the valence-band top and 0.77 eV below the conduction-band bottom. No negative state was found to be stable in the gap (but no starting structure put a second electron into the first one's distortion).", "Counting from the valence-band top, the study from r²SCAN's energies, in the same gap, has (+1/0) at 3.26 eV. That study's energy at a charge of 0 isn't plain r²SCAN's, whose self-interaction tends to spread a carrier. The trapped electron's energy is taken from its orbital, as calculated in the same structure without that carrier.", "At a charge of +1, it has 6 O at 1.99 Å, where Ti had 6 O at 1.95 Å. At a charge of 0, with one unpaired electron and 89% of the atoms' spin on one Nb, it has 6 O at 2.02 to 2.06 Å, where Ti had 6 O at 1.95 Å.", "With self-interaction taken out, the study in r²SCAN traps an electron 0.98 eV from the conduction-band bottom, at a charge of 0. Methods can differ by half an eV or more on such a carrier, even on one structure.", "Where Nb has a partly filled d or f shell, its levels are less sure, since its structures and spins come from semilocal functionals, and a hybrid too can misplace such a shell. At a charge of −1 the extra electrons spread widely from each of the search's usual starting structures that settled in PBEsol, whose conduction band lies too low. So three distorted starting structures were relaxed again at a k-point where that band lies 0.14 eV higher. None gave a settled structure with those electrons localised in the gap. A DX centre isn't ruled out."], "on_the_method": {"known_error": "Twenty donors' levels were 0.13 eV from measured ones on average, but the eight deeper than 0.1 eV were 0.3 off and the worst 1.2."}}, "run_times": {"this_property": ["Our DFT code, r²SCAN single point (10 atoms, 81 k-points): 4 s on 4 vCPUs (Intel Xeon 6975P-C).", "Our DFT code, HSE06 single point with band energies (10 atoms, 81 k-points, bands at 1 k-point): 4.9 min on 16 vCPUs (AMD EPYC).", "Our DFT code, r²SCAN single point with band energies (10 atoms, 196 k-points, bands at 4 k-points): 7 s on 4 vCPUs (AMD EPYC).", "Our DFT code, r²SCAN DFPT Γ-point phonons, permittivity and Born charges with their ground state (10 atoms, 162 k-points, further k-points of its own for the field's response): 4 s on one H100 GPU.", "pydefect, finite-size charge corrections, 16 runs: 2 to 3 s each on 4 vCPUs (AMD EPYC), summing to 37 s.", "Its runs, timed or not, include those on the perfect crystal, and the semilocal search for the defect's structures."]}}